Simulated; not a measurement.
{"formula": "CeP5O14", "space_group": "P1", "property": "electric field gradients and quadrupole couplings", "method": {"name": "r²SCAN+U (U = 1 eV on Ce)", "program": "dft", "known_error": "In our tests on 74 crystals, none a known magnet or with a U, 83 quadrupole couplings lay typically 10% from the measured ones, but small ones can be far off, and in four salts with nearly degenerate d orbitals Fe's Mössbauer splittings were mostly 1.6 to 3 times too large."}, "notes": ["The gradients are for atoms at rest. Vzz is the tensor's principal value of largest size. A coupling is the size of eQVzz/h, for the isotope's tabulated quadrupole moment Q (Stone, IAEA, INDC(NDS)-0833, 2021). A site's number counts its element's sites in the structure's order.", "Spin–orbit coupling is left out, which can move the gradients at and beside Ce. In our tests it moved some heavy elements' by next to nothing, and Bi's in Bi₂Se₃ by over half.", "The gradients are those of the magnetic state, whose order, uneven filling of the orbitals or slight distortion can give a site a gradient or an asymmetry that the structure's symmetry forbids. Where it makes a site's atoms differ, the largest is given. An NQR line leaves out the hyperfine field of that order, which would split it.", "The remaining notes are on the crystal's structure and ground state.", "A real form can lie above another if it is made at high pressure or temperature. DFT can also misrank two forms, as r²SCAN puts rutile above anatase, and hcp Co above bcc.", "In our tests on UO₂, CeO₂ and CeF₃, the gap in r²SCAN+U was about 1 to 3 eV too narrow (against the measured gaps in Chen and Kaltsoyannis, J. Phys. Chem. C 126, 11426, 2022; Lukens et al., Chemical Science, 2023; and Itoh et al., Journal of Luminescence, 2009).", "r²SCAN+U can choose the wrong magnetic order, or give one to a crystal that really has none."], "caution": "Some of these results are doubtful; see the notes after them.", "structure": {"cell": {"a": 7.257, "b": 8.97, "c": 9.269, "alpha": 82.25, "beta": 77.06, "gamma": 69.5}, "sites": [["Ce", "1a", -0.0098, 0.0034, 0], ["Ce", "1a", 0.4656, 0.5055, 0.4661], ["P", "1a", 0.2612, 0.4036, 0.157], ["P", "1a", 0.3175, 0.9559, 0.4339], ["P", "1a", 0.3603, 0.12, 0.6725], ["P", "1a", 0.3728, 0.5888, 0.8802], ["P", "1a", 0.4258, 0.0601, 0.1272], ["P", "1a", 0.7858, 0.9383, 0.6795], ["P", "1a", 0.7999, 0.467, 0.9085], ["P", "1a", 0.8449, 0.6243, 0.1465], ["P", "1a", 0.8824, 0.605, 0.6009], ["P", "1a", 0.8947, 0.1148, 0.405], ["O", "1a", 0.0381, 0.5031, 0.2105], ["O", "1a", 0.0892, 0.5921, 0.5282], ["O", "1a", 0.1081, 0.0922, 0.4464], ["O", "1a", 0.1967, 0.1213, 0.8], ["O", "1a", 0.2245, 0.744, 0.9238], ["O", "1a", 0.2499, 0.2333, 0.1548], ["O", "1a", 0.3097, 0.7958, 0.4298], ["O", "1a", 0.3208, 0.4461, 0.9876], ["O", "1a", 0.3258, 0.9611, 0.0818], ["O", "1a", 0.3624, 0.2634, 0.5745], ["O", "1a", 0.3924, 0.4171, 0.2502], ["O", "1a", 0.3974, 0.972, 0.5715], ["O", "1a", 0.4135, 0.5361, 0.7286], ["O", "1a", 0.4575, 0.01, 0.2988], ["O", "1a", 0.5666, 0.0456, 0.7363], ["O", "1a", 0.577, 0.5819, 0.9258], ["O", "1a", 0.612, 0.0844, 0.043], ["O", "1a", 0.6677, 0.5855, 0.2301], ["O", "1a", 0.7333, 0.6008, 0.5181], ["O", "1a", 0.7609, 0.2703, 0.4607], ["O", "1a", 0.7797, 0.765, 0.6969], ["O", "1a", 0.8276, 0.304, 0.972], ["O", "1a", 0.8339, 0.9712, 0.5066], ["O", "1a", 0.8588, 0.786, 0.1311], ["O", "1a", 0.898, 0.5636, 0.9782], ["O", "1a", 0.8938, 0.4725, 0.74], ["O", "1a", 0.9201, 0.0768, 0.2507], ["O", "1a", 0.9241, 0.9641, 0.7592]], "relaxed_in": "r²SCAN+U (U = 1 eV on Ce)", "starting_structure": "a measured one from the Crystallography Open Database"}, "values": {"sites": {"Ce1": {"Vzz_1e21_V_per_m2": null}, "Ce2": {"Vzz_1e21_V_per_m2": null}, "P1": {"Vzz_1e21_V_per_m2": -5.52, "asymmetry": 0.36}, "P2": {"Vzz_1e21_V_per_m2": -5.65, "asymmetry": 0.36}, "P3": {"Vzz_1e21_V_per_m2": -9.79, "asymmetry": 0.48}, "P4": {"Vzz_1e21_V_per_m2": -8.75, "asymmetry": 0.57}, "P5": {"Vzz_1e21_V_per_m2": -10.2, "asymmetry": 0.47}, "P6": {"Vzz_1e21_V_per_m2": -5.78, "asymmetry": 0.29}, "P7": {"Vzz_1e21_V_per_m2": -5.95, "asymmetry": 0.26}, "P8": {"Vzz_1e21_V_per_m2": -10.0, "asymmetry": 0.49}, "P9": {"Vzz_1e21_V_per_m2": -10.1, "asymmetry": 0.47}, "P10": {"Vzz_1e21_V_per_m2": -8.88, "asymmetry": 0.57}, "O1": {"Vzz_1e21_V_per_m2": 14.4, "asymmetry": 0.31, "Vzz_axis": "at 18° to its shortest bond (to P)", "isotope": "17O", "quadrupole_coupling_size_MHz": 8.89, "highest_NQR_line_MHz": 2.62}, "O2": {"Vzz_1e21_V_per_m2": 8.85, "asymmetry": 0.13, "Vzz_axis": "towards a neighbouring P", "isotope": "17O", "quadrupole_coupling_size_MHz": 5.48, "highest_NQR_line_MHz": 1.64}, "O3": {"Vzz_1e21_V_per_m2": 13.8, "asymmetry": 0.33, "Vzz_axis": "at 22° to its shortest bond (to P)", "isotope": "17O", "quadrupole_coupling_size_MHz": 8.54, "highest_NQR_line_MHz": 2.51}, "O4": {"Vzz_1e21_V_per_m2": 8.74, "asymmetry": 0.19, "Vzz_axis": "towards a neighbouring P", "isotope": "17O", "quadrupole_coupling_size_MHz": 5.41, "highest_NQR_line_MHz": 1.61}, "O5": {"Vzz_1e21_V_per_m2": 8.8, "asymmetry": 0.12, "Vzz_axis": "towards a neighbouring P", "isotope": "17O", "quadrupole_coupling_size_MHz": 5.44, "highest_NQR_line_MHz": 1.63}, "O6": {"Vzz_1e21_V_per_m2": 13.3, "asymmetry": 0.4, "Vzz_axis": "at 23° to its shortest bond (to P)", "isotope": "17O", "quadrupole_coupling_size_MHz": 8.21, "highest_NQR_line_MHz": 2.39}, "O7": {"Vzz_1e21_V_per_m2": 8.12, "asymmetry": 0.18, "Vzz_axis": "along b (towards a neighbouring P)", "isotope": "17O", "quadrupole_coupling_size_MHz": 5.03, "highest_NQR_line_MHz": 1.5}, "O8": {"Vzz_1e21_V_per_m2": 14.0, "asymmetry": 0.29, "Vzz_axis": "at 19° to its shortest bond (to P)", "isotope": "17O", "quadrupole_coupling_size_MHz": 8.64, "highest_NQR_line_MHz": 2.55}, "O9": {"Vzz_1e21_V_per_m2": 8.39, "asymmetry": 0.15, "Vzz_axis": "towards a neighbouring P", "isotope": "17O", "quadrupole_coupling_size_MHz": 5.19, "highest_NQR_line_MHz": 1.55}, "O10": {"Vzz_1e21_V_per_m2": 8.64, "asymmetry": 0.23, "Vzz_axis": "towards a neighbouring P", "isotope": "17O", "quadrupole_coupling_size_MHz": 5.35, "highest_NQR_line_MHz": 1.59}, "O11": {"Vzz_1e21_V_per_m2": 8.27, "asymmetry": 0.09, "Vzz_axis": "towards a neighbouring P", "isotope": "17O", "quadrupole_coupling_size_MHz": 5.12, "highest_NQR_line_MHz": 1.53}, "O12": {"Vzz_1e21_V_per_m2": 13.8, "asymmetry": 0.41, "Vzz_axis": "at 22° to its shortest bond (to P)", "isotope": "17O", "quadrupole_coupling_size_MHz": 8.52, "highest_NQR_line_MHz": 2.48}, "O13": {"Vzz_1e21_V_per_m2": 8.71, "asymmetry": 0.03, "Vzz_axis": "towards a neighbouring P", "isotope": "17O", "quadrupole_coupling_size_MHz": 5.39, "highest_NQR_line_MHz": 1.62}, "O14": {"Vzz_1e21_V_per_m2": 13.3, "asymmetry": 0.47, "Vzz_axis": "at 24° to its shortest bond (to P)", "isotope": "17O", "quadrupole_coupling_size_MHz": 8.24, "highest_NQR_line_MHz": 2.38}, "O15": {"Vzz_1e21_V_per_m2": 14.1, "asymmetry": 0.29, "Vzz_axis": "at 20° to its shortest bond (to P)", "isotope": "17O", "quadrupole_coupling_size_MHz": 8.73, "highest_NQR_line_MHz": 2.57}, "O16": {"Vzz_1e21_V_per_m2": 14.0, "asymmetry": 0.29, "Vzz_axis": "at 20° to its shortest bond (to P)", "isotope": "17O", "quadrupole_coupling_size_MHz": 8.66, "highest_NQR_line_MHz": 2.55}, "O17": {"Vzz_1e21_V_per_m2": 8.75, "asymmetry": 0.08, "Vzz_axis": "towards a neighbouring P", "isotope": "17O", "quadrupole_coupling_size_MHz": 5.42, "highest_NQR_line_MHz": 1.62}, "O18": {"Vzz_1e21_V_per_m2": 8.78, "asymmetry": 0.09, "Vzz_axis": "towards a neighbouring P", "isotope": "17O", "quadrupole_coupling_size_MHz": 5.44, "highest_NQR_line_MHz": 1.63}, "O19": {"Vzz_1e21_V_per_m2": 8.8, "asymmetry": 0.22, "Vzz_axis": "towards a neighbouring P", "isotope": "17O", "quadrupole_coupling_size_MHz": 5.45, "highest_NQR_line_MHz": 1.62}, "O20": {"Vzz_1e21_V_per_m2": 8.51, "asymmetry": 0.05, "Vzz_axis": "towards a neighbouring P", "isotope": "17O", "quadrupole_coupling_size_MHz": 5.27, "highest_NQR_line_MHz": 1.58}, "O21": {"Vzz_1e21_V_per_m2": 14.2, "asymmetry": 0.39, "Vzz_axis": "at 21° to its shortest bond (to P)", "isotope": "17O", "quadrupole_coupling_size_MHz": 8.76, "highest_NQR_line_MHz": 2.56}, "O22": {"Vzz_1e21_V_per_m2": 8.46, "asymmetry": 0.1, "Vzz_axis": "towards a neighbouring P", "isotope": "17O", "quadrupole_coupling_size_MHz": 5.23, "highest_NQR_line_MHz": 1.57}, "O23": {"Vzz_1e21_V_per_m2": 13.3, "asymmetry": 0.38, "Vzz_axis": "at 23° to its shortest bond (to P)", "isotope": "17O", "quadrupole_coupling_size_MHz": 8.26, "highest_NQR_line_MHz": 2.41}, "O24": {"Vzz_1e21_V_per_m2": 8.73, "asymmetry": 0.15, "Vzz_axis": "towards a neighbouring P", "isotope": "17O", "quadrupole_coupling_size_MHz": 5.41, "highest_NQR_line_MHz": 1.61}, "O25": {"Vzz_1e21_V_per_m2": 13.5, "asymmetry": 0.41, "Vzz_axis": "at 24° to its shortest bond (to P)", "isotope": "17O", "quadrupole_coupling_size_MHz": 8.37, "highest_NQR_line_MHz": 2.44}, "O26": {"Vzz_1e21_V_per_m2": 14.3, "asymmetry": 0.29, "Vzz_axis": "at 20° to its shortest bond (to P)", "isotope": "17O", "quadrupole_coupling_size_MHz": 8.84, "highest_NQR_line_MHz": 2.61}, "O27": {"Vzz_1e21_V_per_m2": 8.77, "asymmetry": 0.06, "Vzz_axis": "towards a neighbouring P", "isotope": "17O", "quadrupole_coupling_size_MHz": 5.43, "highest_NQR_line_MHz": 1.63}, "O28": {"Vzz_1e21_V_per_m2": 8.11, "asymmetry": 0.16, "Vzz_axis": "towards a neighbouring P", "isotope": "17O", "quadrupole_coupling_size_MHz": 5.02, "highest_NQR_line_MHz": 1.5}}}, "ground_state": {"method": "r²SCAN+U", "program": "dft", "energy_above_hull_meV_per_atom": 7, "magnetic_order": "ferromagnetic", "kind_of_order_is_decided_in_this_method": false}, "notes_on_the_results": {"notes": ["In 10²¹ V/m², Vzz comes out as −7.33 (asymmetry 0.28) at Ce1 and −2.2 (asymmetry 0.93) at Ce2. That isn't given as a value, since the f shell may be partly filled, and this calculation can't be relied on for which of its orbitals are filled.", "By Löwdin's projections, O1's p orbital along the axis of Vzz holds 1.48 electrons, and the two across it 1.81 each on average; O21's p orbital along the axis of Vzz holds 1.48 electrons, and the two across it 1.81 each on average; O26's p orbital along the axis of Vzz holds 1.47 electrons, and the two across it 1.81 each on average. These counts move charge from anions to cations, so they compare only between sites with like neighbours, and to about 0.03 electron. In our tests such counts followed large changes of a gradient, but not always those of about 10%.", "Where the asymmetry is near 1, Vzz's sign and axis say little.", "The remaining notes are on the crystal's structure and ground state.", "The crystal lies 7 meV per atom above another structure of this formula, one from the Materials Project in space group P2_1/c.", "The magnetic order is undecided, since the lowest states are too close to rank with confidence.", "The electrons with a U may settle in several states, and this is the lowest that a search found in this cell."]}, "run_times": {"this_property": ["r²SCAN+U single point with electric field gradients (40 atoms, 80 k-points, spin-polarised): 2.7 min on 16 vCPUs (AMD EPYC).", "r²SCAN+U single point (40 atoms, 80 k-points, spin-polarised): 2.7 min on 16 vCPUs (AMD EPYC).", "Together these used 86 vCPU-minutes."]}}